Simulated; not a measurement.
{"material": "amorphous SiO₂/largely crystalline HfO₂ with an oxide layer of 50% Al and 50% Ba", "family": "dipole layers between amorphous silica and largely crystalline hafnia", "design": {"dopant": "Ba", "codopant": "Al", "share": 50}, "added_cations_1e14_per_cm2": {"Al": 3.63, "Ba": 3.63}, "method": "Learned potentials made this structure. NEP89 quenched the two films, and PET-MAD relaxed them, and then, with every mass set to 25 u, melted the middle of the stack at 5000 K, held it at 3200 K for 4.5 ps, cooled it to 1400 K in 9 ps and then to 100 K, and relaxed it. r²SCAN at 500 eV (PAW, Γ point, dipole correction) then relaxed it for up to 12 steps, towards 0.12 eV/Å. Atoms tagged 0 stayed where the potentials put them, and those tagged 2 moved as one body. The undoped stacks' and crystalline oxides' values were calculated beforehand in the DFT code, with the same PAW files. A threshold shift is the vacuum step of a blank, which is the same stack with a layer of HfO₂, less this stack's.", "check_against_measurements": "This method missed its check: for six elements, differences between mean shifts were 0.32 V off, where 0.25 was allowed and predicting no change gives 0.44. That supports a large change's direction, and not its size. The other quantities are unchecked. Measured with Al alone, in other stacks: +40 mV for each 10¹⁴/cm² (Suarez-Segovia et al., IEEE Electron Device Letters), and +0.12 V for 0.56 nm of its oxide (Zheng et al., IEEE Transactions on Electron Devices, 2022). No measured shift was compared for Ba.", "limits": "There is no silicon channel, gate metal or fixed charge, and the layer was put at the interface by hand. The potentials have no explicit long-range electrostatics. PET-MAD's energies favour large dipoles more than r²SCAN's do, so it probably exaggerates differences between layers. The slab's free faces can set its gap. The melt's height is fixed by an assumed volume for each oxide, which the added thickness mostly repeats.", "note": "This is one small glass. Its step scatters from glass to glass by 0.6 to 1.2 V, depending on the layer, so only the mean of many is a prediction. A state's shares are as the DFT code divides it among the atoms, and another division would give other shares.", "zero_of_the_shifts": "The blank only adds HfO₂ to HfO₂, which should shift nothing, yet its vacuum step lies 0.26 ± 0.05 V from that of the stack with no layer, for an unknown cause. So the zero of these shifts is unsure by about that much, and those from the blank were mostly more negative than the measured ones.", "threshold_shift_of_all_cells_V": {"mean": -0.695, "standard_error": 0.081, "cells": 128, "mean_from_the_stack_with_no_layer": -0.43}, "r2SCAN": {"vacuum_step_hafnia_less_silica_eV": -1.585, "slab_gap_eV": 3.293, "highest_filled_state_shares": {"O": 0.93, "Si": 0.05, "Hf": 0.0, "Ba": 0.02, "Al": 0.0}, "lowest_empty_state_shares": {"O": 0.46, "Si": 0.0, "Hf": 0.54, "Ba": 0.0, "Al": 0.0}, "threshold_shift_V": 0.026, "largest_force_left_eV_per_angstrom": 0.047, "dopants": {"Al": {"effective_coordination_number": 4.45, "oxygen_bond_angstrom": 1.786, "share_of_its_oxygens_on_Si": 0.39, "share_of_its_oxygens_on_Hf": 0.72}, "Ba": {"effective_coordination_number": 5.97, "oxygen_bond_angstrom": 2.695, "share_of_its_oxygens_on_Si": 0.71, "share_of_its_oxygens_on_Hf": 0.58}}, "Si_O_Si_bridges": 40, "oxygens_on_one_Si": 16, "O_O_bonds": 0}, "structure_from_the_learned_potentials": {"cell_angstrom": [10.5, 10.5, 29.0], "elements": "O O Si O O O O Si Si O O Si O O O Si O O Si Si Si O O Si O O O Si O O Si Si O O O O O Si Si O O O Si Si O O Si O O Si O O O O O O O O O Si O Si Si O O O O Si Si O O Si O Hf O Hf O Hf Hf O O Hf Hf O O O O Hf O O O O O O O Hf O Hf O Hf O Hf O O Hf O O Hf O O O Hf O Hf O O O O O Hf O O O Hf O O O O Hf Hf O Hf Hf Hf O O O Hf O O O O O Hf O O O Ba O Al Ba Al O Ba O Al O Ba O O O Al", "tags": "011101000101001110010010000011001100010010101110111010100001101011110111112211121121222211222112111112122111222222221111121112121221121222211222111111111111111111", "positions_angstrom": [[2.293, 9.936, 7.173], [7.852, 0.552, 9.955], [6.011, 4.502, 12.28], [2.887, 5.191, 10.932], [10.026, 10.475, 7.379], [1.344, 9.066, 12.063], [7.614, 9.796, 6.07], [3.198, 8.731, 6.579], [0.568, 2.601, 8.647], [4.776, 10.157, 14.595], [9.346, 1.275, 5.282], [4.018, 1.035, 14.333], [1.461, 1.271, 8.654], [9.196, 4.045, 5.413], [5.594, 2.953, 11.991], [6.474, 6.456, 9.784], [0.188, 6.05, 16.689], [6.15, 9.936, 8.226], [1.002, 10.329, 8.073], [9.796, 5.492, 13.694], [3.392, 6.002, 7.455], [3.493, 7.612, 7.732], [7.536, 9.646, 14.96], [0.441, 7.893, 5.779], [5.853, 1.203, 6.264], [0.282, 7.858, 7.42], [1.754, 5.787, 7.522], [6.083, 5.442, 6.721], [8.112, 6.58, 9.916], [5.251, 0.591, 10.644], [0.398, 6.431, 8.231], [9.341, 2.633, 6.202], [6.181, 5.168, 10.819], [3.568, 2.712, 10.381], [2.081, 8.043, 5.507], [0.166, 2.857, 7.105], [4.703, 9.292, 6.097], [3.018, 4.158, 9.736], [6.062, 10.117, 6.609], [10.09, 9.16, 5.198], [7.254, 4.355, 13.291], [6.029, 2.026, 8.725], [4.624, 6.332, 14.452], [9.2, 10.286, 5.974], [0.966, 9.39, 9.408], [1.493, 3.76, 9.264], [0.358, 9.485, 10.903], [9.614, 5.577, 7.635], [10.21, 0.44, 11.194], [4.573, 1.888, 11.367], [9.753, 2.44, 9.61], [6.267, 6.156, 8.164], [4.873, 5.261, 13.203], [4.55, 5.86, 6.254], [8.462, 2.131, 11.98], [10.116, 6.56, 5.267], [7.469, 5.895, 5.948], [5.995, 3.833, 6.725], [8.076, 2.392, 7.182], [6.333, 0.571, 9.403], [3.768, 1.348, 12.709], [9.087, 5.544, 6.058], [9.025, 1.432, 10.675], [3.85, 4.76, 8.425], [9.538, 8.475, 11.039], [5.764, 7.452, 14.412], [5.638, 7.681, 10.284], [9.414, 6.88, 10.75], [6.465, 2.39, 7.207], [9.426, 6.168, 12.227], [0.241, 6.502, 9.836], [9.113, 6.34, 16.458], [6.169, 4.743, 20.043], [8.235, 1.41, 19.646], [4.651, 0.562, 21.793], [8.143, 1.824, 23.372], [7.651, 7.064, 19.274], [1.191, 0.291, 19.488], [4.536, 1.697, 19.601], [6.389, 2.975, 23.801], [9.132, 7.925, 16.993], [8.71, 8.66, 18.99], [9.89, 4.41, 22.27], [9.817, 9.927, 20.183], [4.651, 5.812, 21.787], [9.896, 0.534, 23.746], [1.14, 0.567, 21.788], [4.645, 7.072, 23.369], [4.277, 7.151, 19.431], [6.876, 9.48, 19.939], [9.899, 8.225, 23.799], [8.147, 8.54, 21.986], [4.648, 8.539, 21.98], [8.252, 0.197, 17.976], [9.833, 3.891, 13.659], [4.644, 1.824, 23.372], [0.557, 9.554, 17.92], [1.984, 7.202, 19.799], [10.192, 0.243, 15.361], [5.366, 8.774, 18.827], [2.481, 0.998, 14.973], [1.141, 1.825, 23.371], [1.98, 1.072, 17.574], [1.14, 3.291, 21.979], [1.143, 7.075, 23.366], [2.172, 7.021, 17.859], [1.286, 8.288, 15.789], [8.369, 0.53, 15.974], [6.4, 0.534, 23.744], [4.643, 3.286, 21.977], [2.893, 5.782, 23.731], [9.896, 9.662, 22.272], [8.139, 5.818, 21.788], [2.892, 4.405, 22.267], [8.141, 3.29, 21.981], [1.135, 5.815, 21.786], [8.172, 5.397, 17.328], [2.52, 1.944, 20.031], [4.426, 10.473, 18.761], [2.107, 6.043, 15.686], [2.901, 4.908, 20.134], [2.894, 8.222, 23.797], [5.851, 8.704, 16.986], [1.395, 10.24, 16.158], [8.809, 6.201, 14.842], [6.394, 5.782, 23.745], [0.042, 7.443, 19.257], [6.394, 8.224, 23.802], [1.168, 3.472, 19.586], [6.399, 9.657, 22.275], [8.151, 0.567, 21.79], [2.888, 2.685, 16.615], [8.12, 5.074, 19.396], [6.392, 4.409, 22.271], [3.147, 6.938, 14.152], [9.891, 2.976, 23.799], [2.894, 0.533, 23.739], [8.145, 7.072, 23.373], [2.892, 2.974, 23.797], [2.444, 9.185, 20.087], [10.38, 1.888, 19.537], [1.146, 8.542, 21.975], [9.89, 5.783, 23.741], [2.897, 9.658, 22.272], [1.68, 3.8, 17.799], [4.534, 2.312, 15.187], [7.941, 2.162, 14.986], [9.875, 8.615, 13.769], [8.074, 3.146, 18.704], [0.544, 7.754, 17.445], [6.306, 3.863, 16.31], [8.325, 2.984, 13.455], [6.387, 1.812, 20.151], [1.93, 3.672, 12.822], [0.775, 6.025, 14.015], [4.61, 5.563, 20.018], [4.322, 5.634, 15.894], [3.504, 7.667, 11.504], [9.977, 4.559, 20.141], [4.398, 2.852, 17.956], [2.215, 4.084, 15.3], [5.915, 8.973, 15.248]]}, "structure_after_r2SCAN": {"cell_angstrom": [10.5, 10.5, 29.0], "elements": "O O Si O O O O Si Si O O Si O O O Si O O Si Si Si O O Si O O O Si O O Si Si O O O O O Si Si O O O Si Si O O Si O O Si O O O O O O O O O Si O Si Si O O O O Si Si O O Si O Hf O Hf O Hf Hf O O Hf Hf O O O O Hf O O O O O O O Hf O Hf O Hf O Hf O O Hf O O Hf O O O Hf O Hf O O O O O Hf O O O Hf O O O O Hf Hf O Hf Hf Hf O O O Hf O O O O O Hf O O O Ba O Al Ba Al O Ba O Al O Ba O O O Al", "tags": "011101000101001110010010000011001100010010101110111010100001101011110111112211121121222211222112111112122111222222221111121112121221121222211222111111111111111111", "positions_angstrom": [[2.293, 9.936, 7.173], [7.906, 0.554, 9.896], [6.068, 4.606, 12.155], [2.929, 5.135, 10.928], [10.026, 10.475, 7.379], [1.36, 9.188, 12.077], [7.614, 9.796, 6.07], [3.198, 8.731, 6.579], [0.568, 2.601, 8.647], [4.742, 10.242, 14.546], [9.346, 1.275, 5.282], [4.106, 1.162, 14.208], [1.461, 1.271, 8.654], [9.196, 4.045, 5.413], [5.607, 3.064, 11.888], [6.511, 6.536, 9.738], [0.358, 6.231, 16.454], [6.15, 9.936, 8.226], [1.002, 10.329, 8.073], [9.944, 5.606, 13.503], [3.392, 6.002, 7.455], [3.493, 7.612, 7.732], [7.579, 9.94, 14.727], [0.441, 7.893, 5.779], [5.853, 1.203, 6.264], [0.282, 7.858, 7.42], [1.754, 5.787, 7.522], [6.083, 5.442, 6.721], [8.14, 6.772, 9.801], [5.337, 0.607, 10.646], [0.398, 6.431, 8.231], [9.341, 2.633, 6.202], [6.326, 5.196, 10.686], [3.608, 2.676, 10.262], [2.081, 8.043, 5.507], [0.166, 2.857, 7.105], [4.703, 9.292, 6.097], [3.029, 4.131, 9.711], [6.062, 10.117, 6.609], [10.09, 9.16, 5.198], [7.301, 4.469, 13.173], [6.029, 2.026, 8.725], [4.78, 6.568, 14.232], [9.2, 10.286, 5.974], [1.032, 9.397, 9.408], [1.494, 3.758, 9.264], [0.409, 9.579, 10.888], [9.614, 5.577, 7.635], [10.27, 0.542, 11.131], [4.645, 1.942, 11.275], [9.733, 2.505, 9.579], [6.267, 6.156, 8.164], [4.978, 5.468, 13.014], [4.55, 5.86, 6.254], [8.444, 2.148, 11.935], [10.116, 6.56, 5.267], [7.469, 5.895, 5.948], [5.995, 3.833, 6.725], [8.076, 2.392, 7.182], [6.373, 0.57, 9.386], [3.842, 1.403, 12.596], [9.087, 5.544, 6.058], [9.034, 1.474, 10.628], [3.85, 4.76, 8.425], [9.577, 8.592, 10.969], [5.967, 7.641, 14.218], [5.631, 7.716, 10.263], [9.434, 7.008, 10.661], [6.465, 2.39, 7.207], [9.425, 6.279, 12.106], [0.282, 6.557, 9.823], [9.281, 6.494, 16.243], [6.329, 4.984, 19.77], [8.396, 1.626, 19.399], [4.829, 0.817, 21.508], [8.321, 2.078, 23.087], [7.835, 7.292, 19.011], [1.349, 0.502, 19.19], [4.703, 1.934, 19.36], [6.567, 3.23, 23.516], [9.279, 8.096, 16.699], [8.89, 8.88, 18.701], [10.067, 4.664, 21.985], [9.986, 10.142, 19.91], [4.828, 6.066, 21.503], [10.074, 0.788, 23.461], [1.317, 0.822, 21.504], [4.823, 7.326, 23.084], [4.42, 7.379, 19.176], [7.029, 9.713, 19.702], [10.076, 8.479, 23.514], [8.324, 8.794, 21.701], [4.826, 8.793, 21.696], [8.405, 0.391, 17.75], [9.927, 4.003, 13.456], [4.822, 2.079, 23.087], [0.653, 9.756, 17.627], [2.17, 7.426, 19.499], [10.262, 0.446, 15.106], [5.518, 9.015, 18.608], [2.541, 1.281, 14.761], [1.318, 2.079, 23.086], [2.1, 1.244, 17.313], [1.318, 3.546, 21.694], [1.32, 7.33, 23.081], [2.348, 7.26, 17.561], [1.381, 8.488, 15.498], [8.468, 0.764, 15.776], [6.577, 0.788, 23.459], [4.821, 3.54, 21.692], [3.07, 6.037, 23.446], [10.074, 9.916, 21.988], [8.316, 6.072, 21.504], [3.069, 4.66, 21.982], [8.318, 3.545, 21.696], [1.312, 6.07, 21.501], [8.34, 5.573, 17.119], [2.677, 2.152, 19.75], [4.63, 10.737, 18.471], [2.274, 6.248, 15.42], [3.073, 5.139, 19.851], [3.071, 8.476, 23.512], [6.076, 8.88, 16.801], [1.478, 10.431, 15.867], [8.954, 6.29, 14.652], [6.572, 6.037, 23.46], [0.225, 7.664, 18.966], [6.571, 8.478, 23.518], [1.319, 3.673, 19.334], [6.576, 9.912, 21.99], [8.329, 0.821, 21.506], [3.029, 2.877, 16.408], [8.292, 5.292, 19.156], [6.57, 4.663, 21.987], [3.316, 7.205, 13.932], [10.068, 3.23, 23.514], [3.071, 0.787, 23.455], [8.322, 7.326, 23.088], [3.07, 3.228, 23.512], [2.629, 9.425, 19.787], [10.54, 2.1, 19.273], [1.323, 8.796, 21.69], [10.067, 6.038, 23.456], [3.074, 9.912, 21.987], [1.8, 3.994, 17.545], [4.706, 2.415, 15.03], [8.049, 2.43, 14.9], [9.749, 8.742, 13.662], [8.253, 3.361, 18.469], [0.702, 7.955, 17.159], [6.412, 4.125, 16.106], [8.395, 3.138, 13.325], [6.555, 2.055, 19.897], [1.942, 3.544, 12.73], [0.931, 6.125, 13.766], [4.771, 5.79, 19.735], [4.457, 5.892, 15.68], [3.385, 7.675, 11.299], [10.156, 4.796, 19.876], [4.54, 3.11, 17.736], [2.424, 4.276, 15.071], [6.028, 9.158, 15.069]]}, "run_times": ["melt and quench of 2 cells with the learned potential PET-MAD, 64 runs (162 atoms): 2,515 to 5,271 s each on 4 vCPUs (AMD EPYC, Intel Xeon).", "r²SCAN relaxation, 128 runs (162 atoms): 84 to 915 s each on 16 vCPUs (AMD EPYC, Intel Xeon).", "HSE06 single point, 4 runs (162 atoms): 379 to 1,149 s each on 16 vCPUs (AMD EPYC, Intel Xeon)."]}